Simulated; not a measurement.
{"formula": "CsLi2(OH)3", "space_group": "P2_1/m", "property": "Seebeck coefficient against doping and temperature", "of": {"carriers": "holes"}, "method": {"name": "Boltzmann equation at a constant relaxation time, on HSE06's bands with spin–orbit coupling, as our own script fitted them to its levels and r²SCAN's", "program": "The DFT code and BoltzTraP2 26.3.1", "known_error": "In our only tests with gaps over 1 eV in r²SCAN, on three oxides and TiCoSb, whose gaps reach 2.2 eV, it fell short of all 14 measured coefficients, typically by a third."}, "notes": ["BoltzTraP2 interpolated the bands from 143 k-points that symmetry leaves distinct, and misses further points near the edges by about 1 meV.", "Each mass is that of one parabolic band with as many holes and the same conductivity or Seebeck coefficient.", "The values without an axis are for grains of all orientations side by side. In so low a symmetry the axes are the conductivity's principal ones, which are found anew at each doping and temperature.", "While one sign of carrier conducts, the coefficient depends on how the relaxation time changes with energy, and not on its length. The second set of values has scattering in proportion to the density of states, which in doped crystals missed measurements by more, nearly always falling short, and sometimes had the wrong sign.", "Doping only moves the Fermi level in the static crystal's bands, which is crude at 10²¹ per cm³. Phonon drag and polarons are left out, and whether the crystal can be so doped or so heated isn't calculated.", "The remaining notes are on the crystal's structure and ground state.", "The gap in r²SCAN is typically 20 to 30% too narrow, by our tests."], "caution": "Some of these results are doubtful; see the notes after them.", "values": {"net_doping_per_cm3": [1e+18, 1e+19, 1e+20, 1e+21], "seebeck_coefficient_microvolt_per_K": {"300 K": [755, 557, 363, 188], "600 K": [846, 647, 449, 254], "900 K": [882, 684, 486, 288]}, "seebeck_coefficient_with_scattering_by_density_of_states_microvolt_per_K": {"300 K": [634, 436, 242, 80], "600 K": [765, 567, 370, 181], "900 K": [832, 634, 436, 242]}, "seebeck_coefficient_by_axis_microvolt_per_K": {"best conducting": {"300 K": [760, 563, 373, 199], "600 K": [846, 648, 449, 251], "900 K": [876, 678, 479, 280]}, "second": {"300 K": [738, 539, 338, 152], "600 K": [816, 618, 420, 226], "900 K": [864, 666, 468, 271]}, "third": {"300 K": [796, 599, 407, 246], "600 K": [897, 699, 500, 304], "900 K": [920, 722, 523, 324]}}, "conductivity_over_relaxation_time_1e18_per_ohm_m_s": {"300 K": [0.0048, 0.048, 0.47, 4.1], "600 K": [0.0027, 0.027, 0.27, 2.5], "900 K": [0.0019, 0.019, 0.19, 1.8]}, "conductivity_over_relaxation_time_by_axis_1e18_per_ohm_m_s": {"best conducting": {"300 K": [0.007, 0.07, 0.69, 6.5], "600 K": [0.0042, 0.042, 0.42, 3.9], "900 K": [0.0029, 0.029, 0.29, 2.7]}, "second": {"300 K": [0.0058, 0.057, 0.56, 4.2], "600 K": [0.0025, 0.025, 0.25, 2.2], "900 K": [0.0016, 0.016, 0.15, 1.4]}, "third": {"300 K": [0.0016, 0.016, 0.16, 1.5], "600 K": [0.0014, 0.014, 0.14, 1.4], "900 K": [0.0012, 0.012, 0.12, 1.2]}}, "fermi_level_below_the_valence_band_top_eV": {"300 K": [-0.16, -0.1, -0.04, 0.03], "600 K": [-0.39, -0.28, -0.16, -0.03], "900 K": [-0.65, -0.47, -0.29, -0.11]}, "conductivity_mass_in_electron_masses": {"300 K": [5.9, 5.9, 6.0, 6.9], "600 K": [10, 10, 11, 11], "900 K": [15, 15, 15, 16]}, "seebeck_mass_in_electron_masses": {"300 K": [7.6, 7.6, 7.8, 8.7], "600 K": [7.6, 7.7, 7.6, 7.5], "900 K": [6.8, 6.8, 6.8, 6.6]}, "highest_power_factor_over_relaxation_time_1e10_W_per_m_K2_s": {"300 K": 14, "600 K": 16, "900 K": 15}, "doping_at_that_power_factor_per_cm3": {"300 K": 1e+21, "600 K": 1e+21, "900 K": 1e+21}, "seebeck_coefficient_at_that_power_factor_microvolt_per_K": {"300 K": 188, "600 K": 254, "900 K": 288}, "gap_of_these_bands_eV": 6.14}, "structure": {"cell": {"a": 6.321, "b": 5.291, "c": 6.354, "beta": 106.16}, "sites": [["Cs", "2e", 0.1563, 0.25, 0.2747], ["Li", "4f", 0.3497, 0.0035, 0.8156], ["O", "2e", 0.1182, 0.25, 0.7881], ["O", "2e", 0.5977, 0.25, 0.9295], ["O", "2e", 0.6838, 0.25, 0.4093], ["H", "2e", -0.0066, 0.25, 0.6592], ["H", "2e", 0.6219, 0.25, 0.5312], ["H", "2e", 0.7307, 0.25, 0.8842]], "relaxed_in": "r²SCAN", "starting_structure": "a calculated one from the Materials Project"}, "ground_state": {"method": "r²SCAN", "program": "dft", "energy_above_hull_meV_per_atom": 0, "magnetic_order": "none"}, "notes_on_the_results": {"notes": ["The holes are so heavy that they may hop rather than move in bands, which the calculation assumes.", "The bands are r²SCAN's, corrected by a fit to HSE06's own levels at 58 k-points. Near the edges the fit misses a point that is left out of it by about 1 meV, on average.", "The bands have a gap of 6.14 eV, against a gap of 5.11 eV in r²SCAN with spin–orbit coupling.", "Within 0.3 eV of their top, the valence bands have maxima at Γ (one valley), at the zone-boundary point k = (0, 0.5, 0) (one valley, 0.06 eV lower), at Γ (one valley, 0.11 eV lower), at a point near k = (0.23, 0.39, −0.13) (one valley, 0.19 eV lower) and further off at other points. Here k is in the reciprocal axes of the conventional cell. Valleys with a barrier of under 15 meV between them count as one.", "The highest power factor is sought among the dopings of 10¹⁷ to 10²¹ per cm³ that give the coefficient the carriers' own sign, and leave the Fermi level within 0.5 eV of the gap. At 300, 600 and 900 K it is still rising at one of those limits.", "The remaining notes are on the crystal's structure and ground state.", "Learned potentials relaxed some other structures of this formula and put them higher, and DFT didn't calculate them, so one may still be lower."]}, "run_times": {"this_property": ["r²SCAN+SOC single point with band energies, 5 runs (18 atoms, 54 k-points): from 6 s (bands at 5 k-points) to 12 s (bands at 66 k-points) on 16 vCPUs (AMD EPYC), summing to 46 s.", "Gaussian-process model of a hybrid's correction to the bands, 3 runs: 1 to 2 s each on 4 vCPUs, summing to 5 s.", "HSE06+SOC single point with band energies, 2 runs (18 atoms, 24 k-points, light settings): 38 s (bands at 20 k-points) and 51 s (bands at 27 k-points) on 16 vCPUs (AMD EPYC).", "BoltzTraP2, band interpolation and Boltzmann transport (18 atoms, 12 bands, 143 irreducible k-points): 5 s on 4 vCPUs (Intel Xeon).", "BoltzTraP2, band interpolation and search for valleys (18 atoms, 12 bands, 143 irreducible k-points): 2 s on 4 vCPUs (Intel Xeon).", "Together these used 37 vCPU-minutes."]}}